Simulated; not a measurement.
{"material": "P4/mmm CuAu(101) on P6₃/mmc Li₃P(0001)", "family": "metals on semiconductors and insulators", "design": {"substrate": "Li3P", "film": "CuAu", "fit": 1}, "method": "One abrupt interface between two stoichiometric slabs in vacuum, at 0 K, with the film strained to the substrate. Indices are on the axes of each space group's standard setting. Each crystal was relaxed beforehand in r²SCAN+rVV10 in VASP. The learned potential PET-MAD ranked its faces and endings, and with D3 chose the arrangement, and but for magnetic metals and some other magnets set the film's thinning and inner displacements and each slab's far face, which DFT holds as they are. r²SCAN+rVV10 in our DFT code (PAW, 480 eV, dipole correction) relaxed up to 6 Å on each side of the interface, and the same atoms of each slab alone, for up to three pairs of endings. The values are those of the pair with the highest work of separation less the cost of its two cuts, which is the potential's less what the bare slabs gain in DFT. Band edges are those of the unstrained bulk crystals in HSE06, plus any spin–orbit shift from r²SCAN in VASP, lined up by the atoms' potentials in each slab's middle, and followed to the interface along any field there.", "check_against_measurements": {"summary": "The barriers were compared with published measurements on 249 pairs, whatever face was measured and with a pair's two barriers related by its measured gap, and were 0.45 eV off for electrons and 0.53 for holes (root mean square), with the largest misses on wide gaps. Their differences between two substrates under one metal beat predicting none, though for electrons only narrowly without the gaps of over 5 eV, but those between two metals on one substrate didn't: they were 0.44 eV off against 0.38, though 70% of those measured at 0.2 eV or more had the right sign. The works were compared with those of 62 pairs, mostly from liquid drops on ceramics or glass and then raised by 28% (the median by which the solid metals' calculated surface energies exceed their liquids' measured surface tensions), and were 0.76 J/m² too high on average, most of all on nitrides, SiC and diamond, and their differences were worse than predicting none (1.04 against 0.54 J/m²). The dipole is unchecked. Where two metals' barriers were calculated to differ by 0.65 eV or more, the measured difference was typically a third of that, so a ranking of metals is the calculation's, and may not hold in real contacts. The 25 electron barriers that were calculated at 0.6 eV or less, with 1.5 eV or more for holes, were 0.5 eV too low on average. About a fifth of the library was added after this comparison: most of its magnets, ordered alloys and semimetals, every crystal of over 24 atoms, and those with Pr, Nd or a noble gas. Eleven electron barriers with those metals, seven of them Cr's, were then 0.77 eV off, or 0.43 without Cr on BN, which was 2.2 eV too low. Three more were stopped unfinished.", "properties": {"electron barrier": {"bar": "missed, with an error in a change of substrate of 0.63 eV, against a bar of 0.40 and 1.31 for predicting no change", "least_change_taken_as_resolved": "0.65 eV"}, "hole barrier": {"bar": "missed, with an error in a change of substrate of 0.80 eV, against a bar of 0.40 and 1.71 for predicting no change", "least_change_taken_as_resolved": "0.8 eV"}}, "failed": {"a barrier's change between two metals on one substrate": "an error of 0.44 eV, against a bar of 0.40 and 0.38 for predicting no change", "work of separation": "an error in a change of 1.04 J/m², against a bar of 0.45 and 0.54 for predicting no change"}}, "warnings": ["Nothing tests how far the two crystals would react in time, or whether this interface could be grown. Other faces, endings or oxygen contents can give very different values."], "caution": "Some of these results are doubtful; see the notes after them.", "substrate": {"formula": "Li3P", "space_group": "P6_3/mmc", "face": "(0001)", "cells_in_the_ending": 1, "outer_planes_before_relaxing": "Li, LiP at 1.3 Å, Li at 2.5 Å", "on_the_relaxed_bare_face": "each element's outermost atom lies at a depth of 0.0 Å for Li and 1.1 Å for P", "hse06_gap_eV": 1.28, "r2scan_rvv10_gap_without_spin_orbit_coupling_eV": 1.05, "spin_orbit_coupling_included": false, "bare_ionisation_energy_eV": 3.39, "bare_electron_affinity_eV": 2.11}, "film": {"formula": "CuAu", "space_group": "P4/mmm", "face": "(101)", "cells_in_the_ending": 1, "outer_planes_before_relaxing": "CuAu, CuAu at 2.2 Å", "on_the_relaxed_bare_face": "each element's outermost atom lies at a depth of 0.0 Å for Au and 0.1 Å for Cu", "note": "The lattice lengths are the unstrained crystal's, and the bare levels the strained film's.", "bare_work_function_eV": 4.89}, "fit": "8 cells of CuAu(101) on 7 of Li₃P(0001), with [12-1] along [1-100], in 108.0 Å² and 264 atoms; the film is strained by +4.1% and −0.3% in the plane and −1.6% along its normal", "values": {"electron_barrier_eV": 0.27, "hole_barrier_eV": 1.02, "work_of_separation_J_per_m2": 1.2, "shortest_distance_across_A": 2.27, "interface_dipole_eV": 2.51}, "standard_errors": {}, "definitions": {"electron_barrier_eV": "The substrate's conduction edge less the Fermi level.", "hole_barrier_eV": "The Fermi level less the substrate's valence edge.", "work_of_separation_J_per_m2": "The energy to part the interface into two relaxed slabs, with the film still strained.", "shortest_distance_across_A": "The shortest distance between an atom of the substrate and one of the film.", "interface_dipole_eV": "How far joining raises the film's levels against the substrate's, from where a common vacuum level puts them."}, "search": ["the learned potential PET-MAD, with D3's dispersion, relaxed 32 placings, and has a work of separation of 1.44 J/m² for this one", "Li₃P ends, before relaxing and in one cell of its face, in Li, LiP at 1.3 Å, Li at 2.5 Å", "CuAu ends, before relaxing and in one cell of its face, in CuAu, CuAu at 2.2 Å", "CuAu's (101) is (111) on the fcc-like axes that are often used for it"], "other_endings": [], "bonding": "shortest distance across 2.27 Å (Cu–P, the film's atom first); contacts within 1.17 times their covalent radii and 0.7 Å of both atoms' shortest: Cu–P 2.8 per nm² at 2.27–2.48 Å, Au–Li 21.3 per nm² at 2.38–3.04 Å, Cu–Li 19.4 per nm² at 2.41–3.03 Å, Au–P 3.7 per nm² at 2.49–2.74 Å", "structure": {"cell_A": [[0.0, 7.311, 0.0], [-14.774, -3.656, 0.0], [0.0, 0.0, 48.0]], "symbols": "Li Li P Li Li Li P Li Li Li P Li Li Li P Li Li Li P Li Li Li P Li Li Li P Li Li Li P Li Li Li P Li Li Li P Li Li Li P Li Li Li P Li Li Li P Li Li Li P Li Li Li P Li Li Li P Li Li Li P Li Li Li P Li Li Li P Li Li Li P Li Li Li P Li Li Li P Li Li Li P Li Li Li P Li Li Li P Li Li Li P Li Li Li P Li Li Li P Li Li Li P Li Li Li P Li Li Li P Li Li Li P Li Li Li P Li Li Li P Li Li Li P Li Li Li P Li Li Li P Li Li Li P Li Li Li P Li Li Li P Li Li Li P Li Li Li P Li Cu Au Cu Au Cu Au Cu Au Cu Au Cu Au Cu Au Cu Au Cu Au Cu Au Cu Au Cu Au Cu Au Cu Au Cu Au Cu Au Cu Au Cu Au Cu Au Cu Au Cu Au Cu Au Cu Au Cu Au Cu Au Cu Au Cu Au Cu Au Cu Au Cu Au Cu Au Cu Au Cu Au Cu Au Cu Au Cu Au Cu Au Cu Au Cu Au Cu Au Cu Au Cu Au Cu Au Cu Au Cu Au Cu Au Cu Au Cu Au", "substrate_atoms": 168, "positions_from_the_learned_potential_A": [[-10.55, 1.22, 7.17], [-12.66, -0.0, 8.41], [-12.66, 2.44, 8.3], [-10.55, 1.22, 9.59], [-12.67, 2.44, 10.83], [-12.66, -0.0, 12.06], [-10.55, 1.22, 12.06], [-12.66, 2.44, 13.32], [-10.55, 1.22, 14.58], [-12.66, -0.0, 15.83], [-12.66, 2.44, 15.83], [-10.55, 1.22, 17.08], [-12.66, 2.44, 18.35], [-12.66, -0.0, 19.6], [-10.55, 1.22, 19.6], [-12.66, 2.44, 20.85], [-10.55, 1.22, 22.11], [-12.67, -0.01, 23.33], [-12.67, 2.44, 23.38], [-10.6, 1.2, 24.54], [-12.68, 2.43, 25.87], [-12.63, 0.04, 27.28], [-10.54, 1.24, 27.0], [-12.42, 2.52, 28.38], [-6.33, 1.22, 7.17], [-8.44, -0.0, 8.41], [-8.44, 2.44, 8.3], [-6.33, 1.22, 9.59], [-8.44, 2.44, 10.83], [-8.44, -0.0, 12.06], [-6.33, 1.22, 12.06], [-8.44, 2.44, 13.32], [-6.33, 1.22, 14.58], [-8.44, -0.0, 15.83], [-8.44, 2.44, 15.83], [-6.33, 1.22, 17.08], [-8.44, 2.44, 18.35], [-8.44, -0.0, 19.6], [-6.33, 1.22, 19.6], [-8.44, 2.44, 20.85], [-6.33, 1.22, 22.11], [-8.45, 0.0, 23.33], [-8.44, 2.44, 23.33], [-6.3, 1.23, 24.5], [-8.48, 2.4, 25.73], [-8.47, 0.0, 27.27], [-6.35, 1.23, 26.94], [-8.33, 2.46, 28.04], [-8.44, 4.88, 7.17], [-10.55, 3.66, 8.41], [-10.55, -1.22, 8.3], [-8.44, 4.87, 9.59], [-10.55, -1.22, 10.83], [-10.55, 3.66, 12.06], [-8.44, 4.87, 12.06], [-10.55, -1.22, 13.32], [-8.44, 4.87, 14.58], [-10.55, 3.66, 15.83], [-10.55, -1.22, 15.83], [-8.44, 4.87, 17.08], [-10.55, -1.22, 18.35], [-10.55, 3.66, 19.6], [-8.44, 4.87, 19.6], [-10.55, -1.22, 20.85], [-8.44, 4.87, 22.11], [-10.56, 3.66, 23.34], [-10.56, -1.22, 23.39], [-8.46, 4.89, 24.56], [-10.55, -1.2, 25.89], [-10.5, 3.69, 27.28], [-8.43, 4.89, 27.06], [-10.59, -1.25, 28.48], [-2.11, 1.22, 7.17], [-4.22, -0.0, 8.41], [-4.22, 2.44, 8.3], [-2.11, 1.22, 9.59], [-4.22, 2.44, 10.83], [-4.22, -0.0, 12.06], [-2.11, 1.22, 12.06], [-4.22, 2.44, 13.32], [-2.11, 1.22, 14.58], [-4.22, -0.0, 15.83], [-4.22, 2.44, 15.83], [-2.11, 1.22, 17.08], [-4.22, 2.44, 18.35], [-4.22, -0.0, 19.6], [-2.11, 1.22, 19.6], [-4.22, 2.44, 20.85], [-2.11, 1.22, 22.11], [-4.22, 0.0, 23.31], [-4.22, 2.44, 23.35], [-2.08, 1.15, 24.56], [-4.12, 2.44, 25.8], [-4.26, -0.02, 27.27], [-2.1, 1.19, 27.12], [-4.42, 2.44, 28.17], [-4.22, 4.88, 7.17], [-6.33, 3.66, 8.41], [-6.33, -1.22, 8.3], [-4.22, 4.87, 9.59], [-6.33, -1.22, 10.83], [-6.33, 3.66, 12.06], [-4.22, 4.87, 12.06], [-6.33, -1.22, 13.32], [-4.22, 4.87, 14.58], [-6.33, 3.66, 15.83], [-6.33, -1.22, 15.83], [-4.22, 4.87, 17.08], [-6.33, -1.22, 18.35], [-6.33, 3.66, 19.6], [-4.22, 4.87, 19.6], [-6.33, -1.22, 20.85], [-4.22, 4.87, 22.11], [-6.34, 3.66, 23.32], [-6.33, -1.21, 23.34], [-4.23, 4.89, 24.51], [-6.33, -1.17, 25.79], [-6.33, 3.69, 26.98], [-4.21, 4.86, 26.97], [-6.5, -1.29, 28.29], [-12.66, -2.44, 7.17], [-0.0, 7.31, 8.41], [-0.0, 2.44, 8.3], [-12.66, -2.44, 9.59], [-0.0, 2.44, 10.83], [0.0, 0.0, 12.06], [-12.66, -2.44, 12.06], [0.0, 2.44, 13.32], [-12.66, -2.44, 14.58], [0.0, 0.0, 15.83], [0.0, 2.44, 15.83], [-12.66, -2.44, 17.08], [0.0, 2.44, 18.35], [0.0, 0.0, 19.6], [-12.66, -2.44, 19.6], [0.0, 2.44, 20.85], [-12.66, -2.44, 22.11], [-14.77, 3.65, 23.32], [-0.0, 2.44, 23.38], [-12.69, -2.43, 24.62], [-0.11, 2.47, 25.83], [-14.74, 3.64, 27.32], [-12.64, -2.44, 27.24], [-14.65, -1.16, 28.17], [-14.77, 1.22, 7.17], [-2.11, 3.66, 8.41], [-2.11, 6.09, 8.3], [-0.0, 4.87, 9.59], [-2.11, 6.09, 10.83], [-2.11, 3.66, 12.06], [0.0, 4.87, 12.06], [-2.11, 6.09, 13.32], [0.0, 4.87, 14.58], [-2.11, 3.66, 15.83], [-2.11, 6.09, 15.83], [0.0, 4.87, 17.08], [-2.11, 6.09, 18.35], [-2.11, 3.66, 19.6], [0.0, 4.87, 19.6], [-2.11, 6.09, 20.85], [0.0, 4.87, 22.11], [-2.11, 3.65, 23.36], [-2.11, 6.09, 23.35], [-14.74, 1.24, 24.57], [-2.09, 6.03, 25.81], [-2.14, 3.62, 27.63], [-0.01, 4.87, 27.12], [-2.11, 6.14, 28.17], [-9.51, -0.12, 40.76], [-8.54, 2.42, 40.83], [-7.36, 1.49, 38.65], [-10.12, 1.26, 38.61], [-8.91, 0.36, 36.47], [-7.98, 2.88, 36.47], [-6.62, 1.99, 34.31], [-9.45, 1.72, 34.3], [-7.95, 0.82, 32.26], [-7.27, 3.59, 32.37], [-6.24, 3.52, 30.06], [-8.68, 2.4, 30.4], [-7.66, 4.91, 40.76], [-6.69, 0.13, 40.83], [-5.51, -0.8, 38.65], [-8.28, -1.02, 38.61], [-7.06, 5.39, 36.47], [-6.14, 0.59, 36.47], [-4.88, -0.13, 34.35], [-7.62, -0.57, 34.32], [-6.47, -1.32, 31.08], [-5.4, 1.28, 32.01], [-3.82, 0.33, 30.06], [-6.28, 0.99, 29.41], [-11.35, 2.17, 40.76], [-10.39, 4.7, 40.83], [-9.2, 3.77, 38.65], [-11.97, 3.55, 38.61], [-10.75, 2.65, 36.47], [-9.83, -2.15, 36.47], [-8.68, 4.32, 34.35], [-11.43, 4.07, 34.33], [-10.08, 3.27, 32.36], [-9.1, -1.63, 32.02], [-8.36, 4.83, 29.4], [-10.86, 4.06, 30.05], [-13.2, -2.86, 40.76], [-12.23, -0.33, 40.83], [-11.05, -1.25, 38.65], [-13.82, -1.48, 38.61], [-12.6, -2.38, 36.47], [-11.68, 0.13, 36.47], [-10.41, -0.74, 34.2], [-13.14, -0.93, 34.26], [-11.8, -1.78, 32.08], [-10.77, 0.72, 31.9], [-8.56, -0.15, 30.05], [-12.67, -0.26, 30.05], [-2.12, 5.37, 40.76], [-1.15, 0.59, 40.83], [-14.74, 3.32, 38.65], [-2.74, -0.56, 38.61], [-1.52, 5.85, 36.47], [-0.6, 1.05, 36.47], [-14.09, -3.47, 34.22], [-2.08, -0.07, 34.29], [-0.62, 6.46, 32.12], [-14.48, -2.04, 31.99], [-13.33, -2.74, 29.59], [-1.27, 0.78, 29.7], [-0.27, 3.08, 40.76], [-14.08, 1.96, 40.83], [-12.9, 1.03, 38.65], [-0.89, 4.46, 38.61], [-14.45, -0.09, 36.47], [-13.52, 2.42, 36.47], [-12.19, 1.55, 34.15], [-0.21, 5.01, 34.36], [-13.82, 0.61, 32.16], [-12.75, 2.95, 31.86], [-10.57, 1.14, 29.25], [-14.5, 1.99, 29.65], [-3.97, 0.34, 40.76], [-3.0, 2.87, 40.83], [-1.82, 1.95, 38.65], [-4.58, 1.72, 38.61], [-3.37, 0.82, 36.47], [-2.44, 3.33, 36.47], [-1.04, 2.38, 34.31], [-3.86, 2.3, 34.2], [-2.42, 1.21, 32.13], [-1.83, 3.9, 32.43], [-0.59, 3.33, 30.29], [-3.17, 2.83, 30.25], [-5.81, 2.62, 40.76], [-4.84, 5.16, 40.83], [-3.66, 4.23, 38.65], [-6.43, 4.01, 38.61], [-5.21, 3.1, 36.47], [-4.29, 5.62, 36.47], [-3.08, 4.85, 34.38], [-5.74, 4.62, 34.33], [-4.65, 3.81, 32.07], [-3.92, 6.22, 32.22], [-2.15, 5.54, 30.51], [-4.44, 5.18, 29.41]], "relaxed_positions_A": [[-10.55, 1.22, 7.17], [-12.66, -0.0, 8.41], [-12.66, 2.44, 8.3], [-10.55, 1.22, 9.59], [-12.67, 2.44, 10.83], [-12.66, 0.0, 12.06], [-10.55, 1.22, 12.06], [-12.66, 2.44, 13.32], [-10.55, 1.22, 14.58], [-12.66, 0.0, 15.83], [-12.66, 2.44, 15.83], [-10.55, 1.22, 17.08], [-12.66, 2.44, 18.35], [-12.66, 0.0, 19.6], [-10.55, 1.22, 19.6], [-12.66, 2.44, 20.85], [-10.55, 1.22, 22.11], [-12.67, -0.01, 23.36], [-12.67, 2.43, 23.37], [-10.61, 1.18, 24.57], [-12.67, 2.45, 25.9], [-12.62, 0.05, 27.34], [-10.54, 1.25, 27.02], [-12.46, 2.49, 28.38], [-6.33, 1.22, 7.17], [-8.44, -0.0, 8.41], [-8.44, 2.44, 8.3], [-6.33, 1.22, 9.59], [-8.44, 2.44, 10.83], [-8.44, 0.0, 12.06], [-6.33, 1.22, 12.06], [-8.44, 2.44, 13.32], [-6.33, 1.22, 14.58], [-8.44, 0.0, 15.83], [-8.44, 2.44, 15.83], [-6.33, 1.22, 17.08], [-8.44, 2.44, 18.35], [-8.44, 0.0, 19.6], [-6.33, 1.22, 19.6], [-8.44, 2.44, 20.85], [-6.33, 1.22, 22.11], [-8.45, 0.0, 23.39], [-8.44, 2.44, 23.33], [-6.29, 1.24, 24.54], [-8.5, 2.38, 25.75], [-8.48, 0.0, 27.39], [-6.35, 1.24, 26.99], [-8.34, 2.47, 28.08], [-8.44, 4.88, 7.17], [-10.55, 3.66, 8.41], [-10.55, -1.22, 8.3], [-8.44, 4.87, 9.59], [-10.55, -1.22, 10.83], [-10.55, 3.66, 12.06], [-8.44, 4.87, 12.06], [-10.55, -1.22, 13.32], [-8.44, 4.87, 14.58], [-10.55, 3.66, 15.83], [-10.55, -1.22, 15.83], [-8.44, 4.87, 17.08], [-10.55, -1.22, 18.35], [-10.55, 3.66, 19.6], [-8.44, 4.87, 19.6], [-10.55, -1.22, 20.85], [-8.44, 4.87, 22.11], [-10.56, 3.65, 23.4], [-10.56, -1.22, 23.39], [-8.45, 4.89, 24.61], [-10.54, -1.19, 25.96], [-10.51, 3.69, 27.33], [-8.43, 4.9, 27.12], [-10.68, -1.3, 28.61], [-2.11, 1.22, 7.17], [-4.22, -0.0, 8.41], [-4.22, 2.44, 8.3], [-2.11, 1.22, 9.59], [-4.22, 2.44, 10.83], [-4.22, 0.0, 12.06], [-2.11, 1.22, 12.06], [-4.22, 2.44, 13.32], [-2.11, 1.22, 14.58], [-4.22, 0.0, 15.83], [-4.22, 2.44, 15.83], [-2.11, 1.22, 17.08], [-4.22, 2.44, 18.35], [-4.22, 0.0, 19.6], [-2.11, 1.22, 19.6], [-4.22, 2.44, 20.85], [-2.11, 1.22, 22.11], [-4.21, 0.0, 23.36], [-4.22, 2.44, 23.35], [-2.07, 1.15, 24.6], [-4.1, 2.44, 25.84], [-4.27, -0.02, 27.38], [-2.09, 1.2, 27.15], [-4.42, 2.45, 28.23], [-4.22, 4.88, 7.17], [-6.33, 3.66, 8.41], [-6.33, -1.22, 8.3], [-4.22, 4.87, 9.59], [-6.33, -1.22, 10.83], [-6.33, 3.66, 12.06], [-4.22, 4.87, 12.06], [-6.33, -1.22, 13.32], [-4.22, 4.87, 14.58], [-6.33, 3.66, 15.83], [-6.33, -1.22, 15.83], [-4.22, 4.87, 17.08], [-6.33, -1.22, 18.35], [-6.33, 3.66, 19.6], [-4.22, 4.87, 19.6], [-6.33, -1.22, 20.85], [-4.22, 4.87, 22.11], [-6.34, 3.66, 23.36], [-6.33, -1.21, 23.35], [-4.25, 4.9, 24.56], [-6.33, -1.14, 25.84], [-6.33, 3.69, 27.07], [-4.21, 4.87, 27.02], [-6.51, -1.34, 28.35], [-12.66, -2.44, 7.17], [-0.0, 7.31, 8.41], [-0.0, 2.44, 8.3], [-12.66, -2.44, 9.59], [-0.0, 2.44, 10.83], [0.0, 0.0, 12.06], [-12.66, -2.44, 12.06], [0.0, 2.44, 13.32], [-12.66, -2.44, 14.58], [0.0, 0.0, 15.83], [0.0, 2.44, 15.83], [-12.66, -2.44, 17.08], [0.0, 2.44, 18.35], [0.0, 0.0, 19.6], [-12.66, -2.44, 19.6], [0.0, 2.44, 20.85], [-12.66, -2.44, 22.11], [-14.76, 3.65, 23.36], [0.0, 2.43, 23.37], [-12.68, -2.42, 24.65], [-0.09, 2.46, 25.87], [-14.74, 3.66, 27.37], [-12.66, -2.43, 27.23], [-14.62, -1.13, 28.21], [-14.77, 1.22, 7.17], [-2.11, 3.66, 8.41], [-2.11, 6.09, 8.3], [-0.0, 4.87, 9.59], [-2.11, 6.09, 10.83], [-2.11, 3.66, 12.06], [0.0, 4.87, 12.06], [-2.11, 6.09, 13.32], [0.0, 4.87, 14.58], [-2.11, 3.66, 15.83], [-2.11, 6.09, 15.83], [0.0, 4.87, 17.08], [-2.11, 6.09, 18.35], [-2.11, 3.66, 19.6], [0.0, 4.87, 19.6], [-2.11, 6.09, 20.85], [0.0, 4.87, 22.11], [-2.11, 3.65, 23.41], [-2.1, 6.09, 23.35], [-14.73, 1.25, 24.6], [-2.09, 6.03, 25.85], [-2.13, 3.63, 27.67], [-0.0, 4.89, 27.16], [-2.11, 6.15, 28.21], [-9.57, -0.12, 40.79], [-8.6, 2.42, 40.86], [-7.42, 1.49, 38.68], [-10.19, 1.27, 38.64], [-8.97, 0.36, 36.49], [-8.05, 2.88, 36.49], [-6.63, 1.99, 34.35], [-9.47, 1.71, 34.33], [-7.89, 0.79, 32.29], [-7.27, 3.58, 32.4], [-6.26, 3.5, 30.07], [-8.63, 2.35, 30.45], [-7.72, 4.91, 40.79], [-6.75, 0.13, 40.86], [-5.57, -0.8, 38.68], [-8.34, -1.02, 38.64], [-7.12, 5.39, 36.49], [-6.2, 0.59, 36.49], [-4.91, -0.08, 34.39], [-7.66, -0.58, 34.37], [-6.48, -1.37, 31.08], [-5.36, 1.31, 32.04], [-3.8, 0.32, 30.12], [-6.27, 0.94, 29.47], [-11.42, 2.17, 40.79], [-10.45, 4.7, 40.86], [-9.27, 3.77, 38.68], [-12.03, 3.55, 38.64], [-10.82, 2.65, 36.49], [-9.89, -2.15, 36.49], [-8.71, 4.32, 34.38], [-11.47, 4.07, 34.34], [-10.06, 3.27, 32.4], [-9.08, -1.65, 32.06], [-8.4, 4.8, 29.47], [-10.85, 3.89, 30.05], [-13.26, -2.86, 40.79], [-12.29, -0.33, 40.86], [-11.11, -1.25, 38.68], [-13.88, -1.48, 38.64], [-12.66, -2.38, 36.49], [-11.74, 0.14, 36.49], [-10.44, -0.75, 34.23], [-13.15, -0.92, 34.26], [-11.75, -1.81, 32.03], [-10.7, 0.7, 31.91], [-8.56, -0.17, 30.09], [-12.7, -0.18, 30.11], [-2.18, 5.37, 40.79], [-1.21, 0.59, 40.86], [-14.81, 3.32, 38.68], [-2.8, -0.56, 38.64], [-1.58, 5.85, 36.49], [-0.66, 1.05, 36.49], [-14.12, -3.44, 34.26], [-2.11, -0.05, 34.33], [-0.6, 6.48, 32.17], [-14.43, -2.03, 32.0], [-13.27, -2.71, 29.62], [-1.24, 0.81, 29.73], [-0.34, 3.08, 40.79], [-14.14, 1.96, 40.86], [-12.96, 1.03, 38.68], [-0.95, 4.46, 38.64], [-14.51, -0.09, 36.49], [-13.59, 2.42, 36.49], [-12.2, 1.54, 34.18], [-0.25, 5.02, 34.39], [-13.87, 0.63, 32.22], [-12.72, 2.93, 31.92], [-10.56, 1.14, 29.29], [-14.52, 2.02, 29.72], [-4.03, 0.34, 40.79], [-3.06, 2.87, 40.86], [-1.88, 1.95, 38.68], [-4.65, 1.72, 38.64], [-3.43, 0.82, 36.49], [-2.51, 3.33, 36.49], [-1.04, 2.38, 34.33], [-3.86, 2.33, 34.22], [-2.37, 1.19, 32.14], [-1.87, 3.91, 32.47], [-0.6, 3.35, 30.36], [-3.15, 2.82, 30.3], [-5.88, 2.63, 40.79], [-4.91, 5.16, 40.86], [-3.73, 4.23, 38.68], [-6.49, 4.01, 38.64], [-5.28, 3.11, 36.49], [-4.35, 5.62, 36.49], [-3.09, 4.87, 34.43], [-5.76, 4.63, 34.35], [-4.68, 3.84, 32.07], [-3.92, 6.23, 32.29], [-2.15, 5.6, 30.57], [-4.42, 5.16, 29.49]], "largest_force_eV_per_A": 0.033}, "notes_on_the_results": {"known_limit": "Against measurements of liquid metals on crystals with a gap, this method's works of separation did worse than predicting no change. They are those of ideal, clean faces, and can be many times the measured ones, above all on diamond, SiC and nitrides. ", "warnings": ["The joined cell has rearranged, moving an atom of Cu in CuAu by 1.6 Å, and another search could end elsewhere.", "The calculated cell of CuAu differs in shape from its measured one by over 5%, so the fit and the strains may not be the real crystal's."]}, "run_times": ["structure search with the learned potential PET-MAD and D3 (264 atoms): 487 s on 16 vCPUs (Intel Xeon).", "r²SCAN+rVV10 potentials and edges of a bulk crystal in our DFT code (8 atoms): 4 s on 16 vCPUs (AMD EPYC).", "HSE06 band edges of a bulk crystal in our DFT code (8 atoms): 5 s on 16 vCPUs (AMD EPYC).", "r²SCAN+rVV10 relaxation of a slab in our DFT code, 3 runs (96 to 264 atoms): 108 to 746 s each on 16 vCPUs (AMD EPYC, Intel Xeon).", "r²SCAN+rVV10 single point of a slab in our DFT code (264 atoms): 306 s on 60 vCPUs (AMD EPYC).", "r²SCAN+rVV10 single point of a slab in our DFT code, 2 runs (96 to 168 atoms): 119 to 178 s each on 16 vCPUs (AMD EPYC)."]}